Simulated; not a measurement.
{"formula": "Sr2OI2", "space_group": "Ibam", "property": "relaxed structure and formation energy", "method": {"name": "r²SCAN+rVV10", "program": "our DFT code", "known_error": "On compounds with a large volume per atom in our tests, it missed measured formation enthalpies by 0.06 eV per atom and volumes by 1.7% on average. Its competing phases and elements may have used one too. Put on one zero, their energies agreed within 0.13 meV per atom in nine of ten, but about one magnetic run in fifty ended in another state."}, "notes": ["A learned potential took the relaxation's first steps, and DFT finished it. No distortion of lower symmetry was looked for, except any that an order of spins or orbitals brings, so the crystal may be unstable against one.", "The values with spin–orbit coupling rest on a further run, with no atom moved. All the others leave it out. In our tests on six compounds, our DFT code and VASP differed by 0.01 eV per atom on average in the coupling's effect on the formation energy.", "The hull is built from a list of measured and predicted phases of these elements, in the same method. Most of those were relaxed by a learned potential and then loosely by DFT, which in a few left the potential's cell as it was.", "The formation energy is relative to fcc Sr (ferromagnetic in r²SCAN+rVV10, unlike the real metal; the moments lower that metal by about 8 meV per Sr atom), O₂ molecules and solid I₂.", "Our list of phases has no other structure of this formula, so none was compared.", "The gap in r²SCAN+rVV10 is typically 20 to 30% too narrow, by our tests.", "With spin–orbit coupling a gap in r²SCAN+rVV10 is usually too narrow, so it needn't be nearer the real one than the gap without."], "structure": {"cell": {"a": 7.379, "b": 13.063, "c": 6.485}, "sites": [["Sr", "8j", 0.1719, 0.0902, 0], ["O", "4a", 0, 0, 0.25], ["I", "8j", 0.1513, 0.3493, 0]], "relaxed_in": "r²SCAN+rVV10", "before_relaxation": {"source": "a measured one from the Crystallography Open Database", "space_group": "Ibam", "cell": {"a": 7.412, "b": 12.955, "c": 6.475}, "sites": [["Sr", "8j", 0.1723, 0.0901, 0], ["O", "4a", 0, 0, 0.25], ["I", "8j", 0.1484, 0.3492, 0]]}}, "values": {"formation_energy_eV_per_atom": -2.426, "energy_above_hull_meV_per_atom": 0, "cohesive_energy_eV_per_atom": 4.35, "band_gap_eV": 3.62, "gap_is_direct": false, "least_direct_gap_eV": 3.86, "density_g_per_cm3": 4.73, "volume_Å3_per_atom": 31.26, "magnetic_order": "none", "formation_energy_with_spin_orbit_eV_per_atom": -2.415, "band_gap_with_spin_orbit_eV": 3.46, "least_direct_gap_with_spin_orbit_eV": 3.77, "dimensions_of_bonding": 3, "is_polar": false, "nearest_neighbours_Å": {"Sr–O": 2.37, "Sr–I": 3.39}, "neighbours": {"Sr": "2 O at 2.37 Å (86° apart), 6 I at 3.39 to 3.92 Å and 1 Sr at 3.46 Å", "O": "4 Sr at 2.37 Å", "I": "6 Sr at 3.39 to 3.92 Å"}, "lowest_mixture_of_other_formulas": [{"formula": "Sr4OI6", "space_group": "P6_3mc", "share_of_atoms": 0.733, "formation_energy_eV_per_atom": -2.19, "structure_is_from": "the Materials Project"}, {"formula": "SrO", "space_group": "Fm-3m", "share_of_atoms": 0.267, "formation_energy_eV_per_atom": -3.043, "structure_is_from": "the Materials Project"}], "energy_above_that_mixture_meV_per_atom": -9}, "measured": ["Measured at 173 K: a = 7.412 Å, b = 12.955 Å and c = 6.475 Å (Reckeweg and DiSalvo, Zeitschrift für Kristallographie - New Crystal Structures 221, 271, 2006; COD 8102957). The relaxed volume is 0.5% larger. In the measured cell, the relaxed fractional coordinates put every atom within 0.03 Å of its measured place.", "Measured: volume 31.09 Å³/atom (173 K, diffraction)."], "notes_on_the_results": {"notes": ["Through its 2 O and 6 I, Sr shares faces with 5 Sr, edges with 7 Sr, and corners with 6 Sr.", "The relaxed crystal is itself among the listed phases, one from the Materials Project, and the Materials Project or the COD lists a sample in its space group.", "No moments survive from a start with parallel spins.", "The band gap is indirect, from a point near k = (0, 1, 0.27) to the zone-boundary point k = (0, 1, 0). At their nearest, the two edges' k-points lie 0.26 Å⁻¹ apart. The least direct gap lies at a point near k = (0, 1, 0.08). Here k is in the reciprocal axes of the conventional cell."]}, "run_times": {"relaxation_and_ground_state": ["Our DFT code, r²SCAN+rVV10 single point, 3 runs (10 atoms): from 7 s (3×3×3 k-mesh) to 15 s (135 k-points) on 4 vCPUs (AMD EPYC), summing to 35 s.", "Our DFT code, r²SCAN+rVV10 relaxation (10 atoms, 32 k-points, 6 steps): 15 s on 4 vCPUs (AMD EPYC).", "Our DFT code, r²SCAN+rVV10 single point with band energies (10 atoms, 32 k-points, bands at 62 k-points): 9 s on 16 vCPUs (AMD EPYC).", "Our DFT code, r²SCAN+rVV10 single point with band energies, 2 runs (10 atoms, 32 k-points): 10 s (bands at 10 k-points) and 14 s (bands at 30 k-points) on 4 vCPUs (AMD EPYC).", "Our DFT code, r²SCAN+rVV10+SOC single point with band energies, 2 runs (10 atoms, 3×3×3 k-mesh): 10 s (with a search for the band edges over many further k-points) and 12 s (bands at 11 k-points) on 16 vCPUs (AMD EPYC).", "Together these used 13 vCPU-minutes."]}}